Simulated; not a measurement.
{"formula": "KCoNpCl6", "space_group": "P312", "property": "magnetic ground state among collinear orders", "method": {"name": "r²SCAN+U+rVV10 (U = 2.3 eV on Co)", "program": "dft", "known_error": "On oxides and halides with a U in our tests, it told rightly whether a magnet has a net moment or is an antiferromagnet in 158 of 184, missed measured ordered moments by 0.3 μB on average, and gave an order to 10 of 11 that really have none."}, "notes": ["The moments are spins alone, and a site's is that within a sphere whose radius is about 0.4 of its atom's shortest bond.", "The values with spin–orbit coupling rest on a further run, with no atom moved and the spins started along c. All the others leave it out. A small change in an actinide's spin doesn't show that the coupling matters little.", "A partly filled 5f shell has several states in r²SCAN, and a calculation can end in one that is up to 0.1 eV per atom above the lowest, with another gap and another ranking of the magnetic orders.", "The moments on neptunium are the spins alone, without the orbital moment, which opposes the spin and is usually as large or larger. The real moments on neptunium, and their order, may be quite different, or they may vanish.", "r²SCAN puts the filled 5f levels of neptunium too high and the empty ones too low, so the real gap may be much wider than r²SCAN's, as it was by 1.5 to 2 eV in our tests of three dioxides.", "With spin–orbit coupling a gap in r²SCAN+U+rVV10 is usually too narrow, so it needn't be nearer the real one than the gap without."], "caution": "Some of these results are doubtful; see the notes after them.", "structure": {"cell": {"a": 6.826, "c": 6.469}, "sites": [["K", "1a", 0, 0, 0], ["Co", "1d", "1/3", "2/3", 0.5], ["Np", "1f", "2/3", "1/3", 0.5], ["Cl", "6l", 0.0316, 0.3788, 0.7198]], "relaxed_in": "r²SCAN+U+rVV10 (U = 2.3 eV on Co)", "starting_structure": "a calculated one from the Alexandria database"}, "values": {"magnetic_order": "antiferromagnetic", "kind_of_order_is_decided_in_this_method": false, "net_moment_μB_per_formula_unit": 0.0, "site_moments_μB": {"Co": [2.68, -2.68], "Np": [3.68, -3.68], "Cl": [0.03, -0.03]}, "with_spin_orbit": {"sizes_of_spin_moments_μB": {"Co": 2.67, "Np": 3.55}}, "without_it_on_the_same_k_points": {"sizes_of_spin_moments_μB": {"Co": 2.68, "Np": 3.68}}}, "ground_state": {"method": "r²SCAN+U+rVV10", "program": "dft", "energy_above_hull_meV_per_atom": 81}, "notes_on_the_results": {"notes": ["By their coarse meshes of k-points, the list's energies can be several meV off.", "The magnetic order is undecided, since the states that were compared may fill their orbitals differently. The values are for the one that ends lowest. Spins are opposed in 2/3 of the Co–Np pairs at 3.94 Å. The spins form alternating (110) layers, 3.4 Å apart.", "This is the lowest state found from 13 collinear starts. The list's distances and energies, per Co or Np atom, are from rougher runs with fewer k-points, on the structure relaxed from parallel spins. With the full k-points, this state lies 24 meV per Co or Np atom below parallel spins. Relaxing the crystal in its magnetic order failed or led to another order, so its structure is not its own minimum. The list leaves out further states, from −0.1 up. In the list, the state at +230 is a metal.", "This order drops a symmetry axis through the Co ions, whose partly filled d level can then take a filling of its orbitals that parallel spins may have missed. So its difference from parallel spins may not be a coupling of the spins, and the order is in doubt.", "The electrons with a U may settle in several states, and this is the lowest that a search found in this cell."]}}